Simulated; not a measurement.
{"formula": "Sc5SnSi2", "space_group": "I4/mcm", "property": "magnetic ground state among collinear orders", "method": {"name": "r²SCAN", "program": "dft", "known_error": "On metals with no moment on V to Ni or in an f shell in our tests, it told rightly whether a magnet has a net moment or is an antiferromagnet in 4 of 7, gave moments to 7 of 18 that have no magnetic order, and made weak magnets' moments several times too large. Its competing phases and elements may have used any of our builds. Put on one zero, their energies agreed within 0.13 meV per atom in nine of ten, but about one magnetic run in fifty ended in another state."}, "notes": ["The moments are spins alone, and a site's is that within a sphere whose radius is about 0.4 of its atom's shortest bond.", "A label such as Sc1 counts that element's sites, in the structure's order.", "The values with spin–orbit coupling rest on a further run, with no atom moved and the spins started along c. All the others leave it out.", "The polarisation is averaged over about 0.1 eV."], "caution": "Some of these results are doubtful; see the notes after them.", "values": {"magnetic_order": "ferromagnetic", "kind_of_order_is_decided_in_this_method": true, "net_moment_μB_per_formula_unit": 1.0, "magnetisation_T": 0.07, "site_moments_μB": {"Sc1": 0.14, "Sc2": 0.11, "Sn": -0.04}, "spin_polarisation_at_fermi_level_percent": 64, "with_spin_orbit": {"net_spin_moment_μB_per_formula_unit": 0.99}, "without_it_on_the_same_k_points": {"net_spin_moment_μB_per_formula_unit": 0.99}, "list_of_orders": [{"order": "parallel spins", "energy_meV_per_magnetic_atom": 0}, {"order": "no moments", "energy_meV_per_magnetic_atom": 5.1}]}, "structure": {"cell": {"a": 7.236, "c": 12.795}, "sites": [["Sc", "4c", 0, 0, 0], ["Sc", "16l", 0.1621, 0.6621, 0.1405], ["Sn", "4a", 0, 0, 0.25], ["Si", "8h", 0.3656, 0.8656, 0]], "relaxed_in": "r²SCAN", "starting_structure": "a calculated one from the Alexandria database"}, "ground_state": {"method": "r²SCAN", "program": "dft", "energy_above_hull_meV_per_atom": 30}, "notes_on_the_results": {"notes": ["By their coarse meshes of k-points, the list's energies can be several meV off.", "DFT often gives a metal weak moments that the real one lacks, so this one's may not be real.", "This is the lowest state found from eight collinear starts. The list's distances and energies, per Sc, are from rougher runs with fewer k-points, on the structure relaxed from parallel spins. With the two compared states relaxed and with the full k-points, the best other state lies 5.2 meV per Sc higher."]}}